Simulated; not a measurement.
{"formula": "LaCrF7", "space_group": "P2_1/c", "property": "effective masses", "method": {"name": "r²SCAN+U without spin–orbit coupling or phonons, as the bare bands' conductivity masses, averaged over each edge's carriers at 300 K", "program": "The DFT code and BoltzTraP2 26.3.1"}, "notes": ["A carrier's mass is the harmonic mean over directions.", "The distance to the next band is the least at one k-point, among the states within 0.1 eV of the edge.", "A density-of-states mass is that of one band with both spins which would hold as many carriers.", "The moments are held in their order, which a real crystal may have lost at 300 K. Another order, even of nearly the same energy, can halve or double a heavy mass.", "Values are capped at 50 mₑ. A heavier mass is only rough, and the interpolation's noise can make it far too light.", "These masses can depend strongly on the U, and with the same U two codes differed by a quarter in one of our tests. Real carriers in such a crystal may hop as small polarons, which are left out.", "The remaining notes are on the crystal's structure and ground state.", "In our tests on five chlorides and bromides, the gap in r²SCAN with a U was up to 1.5 eV too narrow. We have tested no fluoride, whose gap may be several eV too narrow.", "r²SCAN+U can choose the wrong magnetic order, or give one to a crystal that really has none."], "caution": "Some of these results are doubtful; see the notes after them.", "values": {"electron_mass_mₑ": 25, "electron_masses_by_direction_mₑ": {"along a": 12, "along b": 27, "normal to the ab plane": "over 50"}, "electron_density_of_states_mass_mₑ": 17, "effective_density_of_conduction_states_at_300_K_per_cm3": 1.8e+21, "conduction_bottom_at": "Γ", "distance_to_the_next_conduction_band_of_its_spin_eV": 0.0, "distance_to_the_conduction_bottom_of_the_other_spin_eV": 1.48, "hole_mass_mₑ": 18, "hole_masses_by_direction_mₑ": {"at 4° from a": 12, "along b": 14, "at 4° from the normal to the ab plane": "over 50"}, "hole_density_of_states_mass_mₑ": 13, "effective_density_of_valence_states_at_300_K_per_cm3": 1.2e+21, "valence_top_at": "Γ", "distance_to_the_next_valence_band_of_its_spin_eV": 0.0, "distance_to_the_valence_top_of_the_other_spin_eV": 1.31}, "structure": {"cell": {"a": 9.136, "b": 5.559, "c": 12.091, "beta": 118.16}, "sites": [["La", "4e", 0.1922, 0.2323, 0.2636], ["Cr", "4e", 0.2761, 0.7445, 0.0423], ["F", "4e", 0.034, 0.6165, 0.7227], ["F", "4e", 0.0527, 0.7363, 0.9545], ["F", "4e", 0.2638, 0.5627, 0.1627], ["F", "4e", 0.2683, 0.0208, 0.1263], ["F", "4e", 0.2882, 0.574, 0.4234], ["F", "4e", 0.2879, 0.0345, 0.4608], ["F", "4e", 0.4998, 0.7438, 0.1338]], "relaxed_in": "r²SCAN+U (U = 1 eV on Cr)", "starting_structure": "a guess, made by putting other elements into another crystal's structure, and relaxing or resizing it with learned potentials"}, "ground_state": {"method": "r²SCAN+U", "program": "dft", "energy_above_hull_meV_per_atom": 0, "magnetic_order": "ferromagnetic", "kind_of_order_is_decided_in_this_method": false}, "notes_on_the_results": {"notes": ["Electrons, whose edge lies at Γ: 12.3 mₑ along a, 27.3 along b and 1400 normal to the ab plane, with a harmonic mean of 25.2. Their density-of-states mass, that of one band with both spins which would hold as many carriers as all their valleys do, is 17.4 mₑ. At the edge's own wavevector, the next band of its spin lies 0.01 eV higher. Among the states within 0.1 eV of the edge, that vertical distance falls to zero. The other spin's edge lies about 1.48 eV higher.", "Holes, whose edge lies at Γ: 12.0 mₑ at 4° from a, 13.5 along b and 100 at 4° from the normal to the ab plane, with a harmonic mean of 18.0. Their density-of-states mass, that of one band with both spins which would hold as many carriers as all their valleys do, is 13.2 mₑ. At the edge's own wavevector, the next band of its spin lies 0.04 eV lower. Among the states within 0.1 eV of the edge, that vertical distance falls to zero. The other spin's edge lies about 1.31 eV lower.", "The gap of these bands, 1.17 eV, is well under HSE06's, 3.16, but HSE06 can overstate the gaps of such compounds, so either may be the nearer.", "The remaining notes are on the crystal's structure and ground state.", "The magnetic order is undecided, since the lowest states are too close to rank with confidence.", "The gap depends on the order: in r²SCAN+U and on the same k-points, another state, with opposed spins and no net moment, has a gap that is 0.09 eV wider."], "on_the_method": {"known_error": "We have no test on magnets or on bands as narrow as its electrons' and holes', whose masses depend strongly on the functional and the U, and whose real carriers often hop as small polarons."}}, "run_times": {"this_property": ["r²SCAN+U single point with band energies, 8 runs (36 atoms, 96 k-points, spin-polarised): from 34 s (bands at 1 k-point) to 2.4 min (bands at 160 k-points) on 16 vCPUs (AMD EPYC), summing to 13 min.", "BoltzTraP2, band interpolation and Boltzmann transport (36 atoms, 12 bands, 368 irreducible k-points): 5 s on 4 vCPUs (AMD EPYC).", "Together these used 3.5 vCPU-hours."]}}